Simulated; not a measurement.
{"formula": "Sc3CuGa2", "space_group": "P-3m1", "property": "optical response and colour of a metal", "method": {"name": "r²SCAN", "program": "dft", "known_error": "In our tests on 21 metals, its reflectance near 633 nm missed the measured one by 4 percentage points in the median, but by 19 to 28 in copper, TiN and AuAl₂, and in an earlier test by 38 in VN."}, "notes": ["The spectrum is that of independent particles, without local fields or spin–orbit coupling. The free electrons' damping isn't calculated, but taken as 0.1 eV. The transitions between bands are smeared by 0.1 eV, and their lifetimes, which would smooth peaks and dips, are left out.", "A reflectance is a flat surface's at normal incidence, and the colour is that of its mirror reflection in daylight. They and ε are means over polarisations. The film is free-standing and has that mean ε, and the sunlight is AM1.5G. The sphere is far smaller than the wavelength, and a value for a range is a mean over photon energy.", "The lowest plasmon is taken as the first energy at which ε₁ rises through zero with an ε₂ under 2, or under 5 if that zero is sharp. The strongest peak of energy loss can lie far higher. Over 8 eV ε₁ often grazes zero, so the plasmon can be many eV wide, and another zero could have counted. Its energy hasn't been tested against measurement."], "structure": {"cell": {"a": 4.679, "c": 11.483}, "sites": [["Sc", "2c", 0, 0, 0.2465], ["Sc", "2d", "1/3", "2/3", 0.0811], ["Sc", "2d", "1/3", "2/3", 0.5849], ["Cu", "2d", "1/3", "2/3", 0.8262], ["Ga", "1a", 0, 0, 0], ["Ga", "1b", 0, 0, 0.5], ["Ga", "2d", "1/3", "2/3", 0.3256]], "relaxed_in": "r²SCAN", "starting_structure": "a calculated one from the Alexandria database"}, "values": {"unscreened_plasma_energy_of_free_electrons_eV": 2.75, "least_unscreened_plasma_energy_over_polarisations_eV": 2.61, "polarisation_of_plasmon_and_onset": "none, as they are those of the mean ε", "lowest_plasmon_eV": 13.87, "interband_onset_eV": null, "reflectance_percent": {"450 nm": 48, "550 nm": 50, "633 nm": 52, "650 nm": 52}, "permittivity_at_633_nm": {"ε1": 2.9, "ε2": 21}, "interband_ε2": {"0.5 eV": 45, "0.75 eV": 15, "1 eV": 13, "1.25 eV": 21, "1.5 eV": 24, "2 eV": 20, "3 eV": 14, "5 eV": 9.2}, "colour_CIELAB": {"L*": 76, "a*": 1, "b*": 2, "C*": 2}, "sunlight_absorbed_by_an_opaque_piece_percent": 48, "daylight_through_a_10_nm_film_percent": 25, "width_of_hyperbolic_range_eV": 0.0, "absorption_of_a_small_sphere_in_water_um2_per_um3": {"400 to 700 nm": 15, "700 to 1350 nm": 4.9}, "mean_interband_ε2_from_800_to_2500_nm": 20}, "ground_state": {"method": "r²SCAN", "program": "dft", "energy_above_hull_meV_per_atom": 32, "magnetic_order": "none"}, "notes_on_the_results": {"notes": ["The free electrons' plasma energy is 2.75 eV (2.8 across c and 2.6 along c). The mean ε₁ first rises through zero at 0.87 eV, but with an ε₂ of 12 that is too damped to count as a plasmon. The lowest zero that is sharp, or has little loss, is the plasmon at 13.87 eV.", "Up to 8 eV, the mean ε₂ of the transitions between bands has a local peak of 24 at 1.5 eV. It is already over 1 at 0.3 eV, the lowest energy that is looked at, so no onset is given. A clear window, in which it stays under 1 just above the plasmon, is looked for only where the plasmon lies under 5 eV.", "The absorption of a small sphere of it in water has no strong, clear peak between 0.5 and 5 eV, but rises to 57 μm² per μm³ by 5 eV. The sphere's plasmon needs ε₁ near −3.5 and a small ε₂.", "From 3.94 eV to 4.38 eV, ε₁ is negative for one polarisation and positive for another, and that is the widest of several such stretches. But to count as hyperbolic it has to be larger in size than ε₂ in both, and no such range is 0.05 eV wide. Within that stretch it comes nearest at 4.24 eV, where ε is 0.52 + 10i across c and −0.33 + 10i along c."]}, "run_times": {"this_property": ["r²SCAN single point with independent-particle optics (12 atoms, 243 k-points, 173 bands, k·p interpolation between the k-points): 1.8 min on 4 vCPUs (AMD EPYC)."]}}